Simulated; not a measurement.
{"formula": "Y6GaAl2", "space_group": "Immm", "property": "surface energy and work function", "of": {"face": "(1 1 0)", "terminations": ["2 Ga, with Y at 0.62 Å beneath it as cut", "Y, with 2 Y at 0.73 Å beneath it as cut"]}, "method": {"name": "r²SCAN on a slab", "program": "dft", "known_error": "In our r²SCAN tests, work functions were 0.2 eV too low on average and up to 0.7 (37 faces of 16 crystals), and five elements' mean surface energies within 21% of measurement; compounds' are untested."}, "notes": ["The surface stress is rough: in our test on one face of a metal, it went from 0.8 to 1.9 N/m with the mesh and the thickness.", "The cut breaks 19.4 Y–Y (3.53 to 3.78 Å), 13.9 Y–Ga (3.12 to 3.89 Å) and 2.8 Y–Al (3.14 Å) bonds per nm², for the two new faces together.", "The slab's two sides differ, so its energy and stress are their means, and any pair of numbers is in the order of the terminations.", "The slab is bare and stoichiometric. A learned potential (PET-OMat) chose its cut and starting positions, from which r²SCAN relaxed it, with its middle held. A reconstruction may have been missed, and no other thickness was tried."], "caution": "Some of these results are doubtful; see the notes after them.", "structure": {"cell": {"a": 9.679, "b": 9.836, "c": 10.455}, "sites": [["Y", "8l", 0, 0.2917, 0.3239], ["Y", "8m", 0.1951, 0, 0.2469], ["Y", "8n", 0.1762, 0.2654, 0], ["Ga", "2a", 0, 0, 0], ["Ga", "2c", 0.5, 0.5, 0], ["Al", "4e", 0.357, 0, 0], ["Al", "4j", 0.5, 0, 0.3778]], "relaxed_in": "r²SCAN", "starting_structure": "a calculated one from the Alexandria database", "slab": {"atoms": 36, "thickness_A": 13.8, "surface_cell": {"a": 8.66, "b": 8.66, "gamma": 105.7}}}, "values": {"mean_surface_energy_J_per_m2": 1.16, "work_function_eV": [3.74, 2.97], "mean_tensile_surface_stress_averaged_over_directions_N_per_m": 0.3, "outer_atoms_move_out_from_slab_middle_A": [{"Ga": {"least": -0.9, "greatest": -0.5}}, {"Y": -0.1}]}, "ground_state": {"method": "r²SCAN", "program": "dft", "energy_above_hull_meV_per_atom": 43, "magnetic_order": "none"}, "notes_on_the_results": {"notes": ["Relaxing forms new Y–Ga bonds of 2.91 Å in place of severed ones.", "It moves Ga atoms by up to 1.0 Å, so the values are of a face that has rearranged, and may no longer end as it was cut.", "Another cut of this face gives 1.14 J/m²."]}, "run_times": {"this_property": ["The learned potential PET-OMat, first guess at the structure, which DFT may not use (18 atoms): 13 s on 4 vCPUs (AMD EPYC).", "The learned potential PET-OMat, screening and relaxations of candidate slabs, 3 runs (at most 112 atoms): from 72 s (1 face) to 6.2 min (13 faces) on 16 vCPUs, summing to 9.2 min.", "r²SCAN relaxation in a fixed cell, 6 runs (cell with vacuum): from 43 s (36 atoms, 25 k-points, 5 steps) to 2.3 min (72 atoms, 15 k-points, 6 steps) on 16 vCPUs, summing to 8.6 min.", "r²SCAN single point, 12 runs: from 35 s (36 atoms, 49 k-points, cell with vacuum) to 4.2 min (72 atoms, 28 k-points, cell with vacuum) on 16 vCPUs, summing to 21 min.", "Together these used 10 vCPU-hours.", "These runs were for 6 cuts of its faces together."]}}